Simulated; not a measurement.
{"formula": "Ba2PdPt2", "space_group": "C2/c", "property": "plasma frequency and Fermi velocity", "method": {"name": "r²SCAN", "program": "The DFT code and BoltzTraP2 26.3.1", "known_error": "In our tests on 28 metals, its plasma frequencies missed the measured ones by 13% in the median and were mostly too high, most of all in the magnets Fe and FeSn, at 1.7 and 2.6 times the measured."}, "notes": ["BoltzTraP2 interpolated the bands from 617 irreducible k-points. The sums over the Fermi surface are at 300 K, without spin–orbit coupling. The plasma frequency is Drude's, unscreened. All electrons are taken to have one mean free path λ, which isn't calculated. Correlations that make electrons heavier are left out."], "structure": {"cell": {"a": 9.673, "b": 5.996, "c": 8.919, "beta": 102.32}, "sites": [["Ba", "8f", 0.1524, 0.1331, 0.1554], ["Pd", "4e", 0, 0.6243, 0.25], ["Pt", "8f", 0.129, 0.368, 0.5063]], "relaxed_in": "r²SCAN", "starting_structure": "a calculated one from the Alexandria database"}, "values": {"plasma_frequency_eV": 1.9, "rms_fermi_velocity_1e5_m_per_s": 3.52, "resistivity_times_mean_free_path_1e-16_ohm_m2": 53.0, "lowest_plasma_frequency_eV": 1.37, "highest_plasma_frequency_eV": 2.26, "resistivity_times_mean_free_path_along_best_axis_1e-16_ohm_m2": 39.7, "resistivity_times_mean_free_path_along_worst_axis_1e-16_ohm_m2": 87.4}, "ground_state": {"method": "r²SCAN", "program": "dft", "energy_above_hull_meV_per_atom": 74, "magnetic_order": "none"}, "notes_on_the_results": {"notes": ["The plasma frequency is 2.26 eV at 4° from [10−1], 1.96 at 9° from [101] and 1.37 along b, with a root mean square of 1.90. On their own k-mesh, these sums have 0.28 states per eV and atom at the Fermi level.", "The resistivity times λ is 39.7 × 10⁻¹⁶ Ω m² at 17° from c, 50.0 at 17° from the normal to the bc plane and 87.4 along b, with a harmonic mean of 53.0."]}, "run_times": {"this_property": ["r²SCAN single point with band energies, 5 runs (10 atoms, 192 k-points): from 17 s (bands at 242 k-points) to 39 s (bands at 320 k-points) on 16 vCPUs (Intel Xeon), summing to 2.4 min.", "BoltzTraP2, band interpolation and Boltzmann transport, 3 runs (10 atoms, 4 bands): from 3 s (88 irreducible k-points) to 4 s (617 irreducible k-points) on 4 vCPUs (AMD EPYC), summing to 10 s.", "Together these used 38 vCPU-minutes."]}}